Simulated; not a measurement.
{"formula": "La2In5Sn", "space_group": "Pbam", "property": "optical response and colour of a metal", "method": {"name": "r²SCAN", "program": "dft", "known_error": "In our tests on 21 metals, its reflectance near 633 nm missed the measured one by 4 percentage points in the median, but by 19 to 28 in copper, TiN and AuAl₂, and in an earlier test by 38 in VN."}, "notes": ["The spectrum is that of independent particles, without local fields or spin–orbit coupling. The free electrons' damping isn't calculated, but taken as 0.1 eV. The transitions between bands are smeared by 0.1 eV, and their lifetimes, which would smooth peaks and dips, are left out.", "A reflectance is a flat surface's at normal incidence, and the colour is that of its mirror reflection in daylight. They and ε are means over polarisations. The film is free-standing and has that mean ε, and the sunlight is AM1.5G. The sphere is far smaller than the wavelength, and a value for a range is a mean over photon energy.", "r²SCAN misplaces the f levels of La, so the transitions from or to them are unreliable.", "The lowest plasmon is taken as the first energy at which ε₁ rises through zero with an ε₂ under 2, or under 5 if that zero is sharp. The strongest peak of energy loss can lie far higher. Over 8 eV ε₁ often grazes zero, so the plasmon can be many eV wide, and another zero could have counted. Its energy hasn't been tested against measurement."], "values": {"unscreened_plasma_energy_of_free_electrons_eV": 4.91, "least_unscreened_plasma_energy_over_polarisations_eV": 4.77, "polarisation_of_plasmon_and_onset": "none, as they are those of the mean ε", "lowest_plasmon_eV": 12.08, "interband_onset_eV": null, "reflectance_percent": {"450 nm": 67, "550 nm": 73, "633 nm": 73, "650 nm": 73}, "permittivity_at_633_nm": {"ε1": -18, "ε2": 22}, "interband_ε2": {"0.5 eV": 86, "0.75 eV": 37, "1 eV": 34, "1.25 eV": 34, "1.5 eV": 35, "2 eV": 21, "3 eV": 7.9, "5 eV": 7.8}, "plasmonic_quality_−ε1/ε2_at_633_nm": 0.81, "colour_CIELAB": {"L*": 88, "a*": -1, "b*": 4, "C*": 4}, "sunlight_absorbed_by_an_opaque_piece_percent": 27, "daylight_through_a_10_nm_film_percent": 22, "width_of_hyperbolic_range_eV": 0.0, "absorption_of_a_small_sphere_in_water_um2_per_um3": {"400 to 700 nm": 16, "700 to 1350 nm": 3.6}, "mean_interband_ε2_from_800_to_2500_nm": 39}, "structure": {"cell": {"a": 6.79, "b": 13.538, "c": 4.736}, "sites": [["La", "4g", 0.2398, 0.378, 0], ["In", "2b", 0, 0, 0.5], ["In", "4g", 0.2385, 0.1285, 0], ["In", "4h", 0.0093, 0.7508, 0.5], ["Sn", "2d", 0, 0.5, 0.5]], "relaxed_in": "r²SCAN", "starting_structure": "a calculated one from the Alexandria database"}, "ground_state": {"method": "r²SCAN", "program": "dft", "energy_above_hull_meV_per_atom": 1, "magnetic_order": "none"}, "notes_on_the_results": {"notes": ["The free electrons' plasma energy is 4.91 eV (5.0 along a, 4.9 along b and 4.8 along c). With the transitions between bands, the lowest plasmon lies at 12.08 eV, where the mean ε₁ rises through zero and ε₂, with the free electrons' part, is 0.22.", "The mean ε₂ of the transitions between bands is already over 1 at 0.3 eV, the lowest energy that is looked at, so no onset is given. A clear window, in which it stays under 1 just above the plasmon, is looked for only where the plasmon lies under 5 eV.", "The absorption of a small sphere of it in water has no strong, clear peak between 0.5 and 5 eV, but rises to 69 μm² per μm³ by 5 eV. The sphere's plasmon needs ε₁ near −3.5 and a small ε₂."]}, "run_times": {"this_property": ["r²SCAN single point with independent-particle optics (16 atoms, 140 k-points, 70-point k-mesh for the optics, 271 bands, k·p interpolation between the k-points): 92 s on 16 vCPUs (AMD EPYC)."]}}